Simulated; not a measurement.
{"fragment": "NiCl", "formula": "NiCl", "face": "NiSi(010)", "about": "Part of a network of reactions for the thermal atomic layer deposition of NiSi on itself. The slab was cut from the crystal at rev-vdW-DF2's lattice (a = 5.156, b = 3.364, c = 5.600 Å), and is 6.7 Å thick, with its lowest 40% of atoms held and Ni and Si outermost. In rev-vdW-DF2 its surface energy is 16% above that of the lowest face that was tried, (111), at chemical potentials midway between those of the film's equilibria with its two neighbouring solids. In rev-vdW-DF2's tests of this slab with Cl, CO and an adatom, a finer k-mesh than the energies' moved an energy of adsorption by up to 0.01 eV (0.9%), a wider cell (where the site was the same) by 0.05 eV (3.9%), and more held layers by 0.03 eV (2.3%), where the percentages are of those energies' mean size. Large adsorbates in the wide cell also shift the top atoms sideways, by up to 0.5 Å, which those tests don't cover. ", "method": "Plane-wave PAW DFT. rev-vdW-DF2 made the structures and vibrations, from starts that learned potentials proposed, and r²SCAN+rVV10, optB88-vdW and RPBE are single points on those structures. optB88-vdW is close kin to rev-vdW-DF2, so their agreement shows little, and RPBE has no dispersion, so it binds large fragments too weakly. A star marks what is adsorbed. Each fragment is alone in its cell on a clean face, where a film that grows is crowded and rough. Energies are electronic, with no zero-point energy unless they say so. The slab is Ni40Si40, with its lowest 32 atoms held, in a cell of 1.16 nm² by 22.5 Å, with a dipole correction. Its k-mesh is 2×2 shifted for structures and 3×3 shifted for energies, which are extrapolated from a Gaussian smearing of 0.2 eV. Each energy had a search for lower electronic states. rev-vdW-DF2's also tested for a magnet, and the other methods have spin only where it found one. Free molecules and solids were relaxed in rev-vdW-DF2 too, in cells and meshes of their own, and each method has one cutoff for them and the slab. Atoms count as bonded within 1.22 times the sum of their covalent radii plus 0.1 Å, and hollows of different stacking aren't told apart. Wavenumbers are with the slab held still, so by the reduced mass the stretch of a bond to one of its atoms is too low, by up to about half where that atom is much the lighter.", "search": "The learned potential PET-MAD relaxed 40 starts, which were made by docking it at random sites. It then tried 16 changes to the lowest. Another learned potential relaxed 48 more starts. DFT relaxed 4 of the proposed structures.", "known_errors": ["Against 9 binding energies of H, O and small molecules on Ru, Rh and Ir, derived from measurements, the mean absolute error was 0.33 eV (29% of the mean size) in rev-vdW-DF2, 0.49 (43%) in r²SCAN+rVV10, 0.33 (29%) in optB88-vdW and 0.29 (25%) in RPBE. In rev-vdW-DF2, all of them were too strong. RPBE's error is mostly that of NH₃ and two alkanes, which it binds too weakly or not at all. In rev-vdW-DF2, 7 differences between them of over 0.2 eV (0.61 on average) were 25% off, and 100% had the right sign. So rev-vdW-DF2 missed our pass mark (0.2 eV and 25%, with differences under 50% off and 85% right in sign). Trends between faces are barely tested. No measured case had a halogen, a precursor or a large ligand, or was on Mo or a compound.", "In all 26 whole reactions that were checked against tabulated enthalpies (of metal halides, carbonyls and RuO₄), all four methods put the way from the gaseous precursor to the film too far uphill, by a mean 1.6 to 1.9 eV a molecule (47% to 57% of the mean size). Their spread doesn't show this error, and how it's shared among the steps is unknown.", "A random 75 early fragments were searched again, about three times as hard and from another seed. In rev-vdW-DF2 that found a state over 0.1 eV lower (3% of a mean formation energy) in 6 of them, by at most 0.8 eV. The larger ones among them had had about 50 to 65 starts on PET-MAD, where later ones have 112."], "formation_energy_eV": {"reaction": "Ni(solid) + HCl(g) → NiCl* + 0.5 H2(g)", "rev-vdW-DF2": -1.6, "r²SCAN+rVV10": -1.76, "optB88-vdW": -1.61, "RPBE": -1.26, "range": "0.50 eV, 32% of their mean size (0.16 eV without RPBE)", "signs": "agree"}, "in_rev-vdW-DF2": {"bonded": "Ni to 3 Ni and 3 Si; Cl to 1 Ni", "bonds_to_the_slab_Å": {"Ni1–Si(s)": [2.18, 2.2, 2.39], "Ni1–Ni(s)": [2.47, 2.52, 2.61], "Cl2–Ni(s)": [2.36]}, "own_bonds_Å": {"Ni1–Cl2": 2.2}, "bader_charge_e": -0.67, "bader_charges_e": {"Ni1": -0.17, "Cl2": -0.5}, "work_function_eV": {"clean": 5.01, "with_it": 5.29}, "d_band_centre_of_the_bonded_atoms_when_clean_eV": -1.94, "largest_move_of_a_slab_atom_Å": 0.37, "wavenumbers_cm-1": "60 130 156 198 224 337", "poses_and_their_eV_above_it_on_the_structures_mesh": [["Ni to 3 Ni and 3 Si; Cl to 1 Ni", 0.0], ["Ni to 4 Ni and 3 Si; Cl to 1 Ni", 0.0], ["Ni to 4 Ni and 3 Si; Cl to 1 Si", 0.18]], "structure_Å": "Ni1 0.00 0.00 0.52; Cl2 0.93 -0.99 2.25; Si(s) 1.11 -0.11 -1.59; Ni(s) -1.10 0.86 -1.57; Si(s) 0.08 2.14 0.12; Si(s) -1.98 -0.78 0.00; Ni(s) 1.82 -1.64 0.16; Ni(s) 2.33 1.00 -0.08"}, "run_times": ["a search for a fragment's poses with the learned potential PET-MAD (82 atoms): 209 s on 16 vCPUs (Intel Xeon).", "relaxations with a learned potential, and not DFT (82 atoms): 6 s on one shared H100.", "rev-vdW-DF2 relaxation of a slab, 5 runs (80 to 82 atoms): 40 to 109 s each on 16 vCPUs (AMD EPYC, Intel Xeon).", "rev-vdW-DF2 single point on a slab, with a search for lower electronic states, 3 runs (80 to 82 atoms): 25 to 288 s each on 16 vCPUs (AMD EPYC, Intel Xeon).", "r²SCAN+rVV10 single point on a slab, with a search for lower electronic states, 2 runs (80 to 82 atoms): 112 to 243 s each on 16 vCPUs (AMD EPYC, Intel Xeon).", "optB88-vdW single point on a slab, with a search for lower electronic states, 2 runs (80 to 82 atoms): 46 to 48 s each on 16 vCPUs (AMD EPYC, Intel Xeon).", "RPBE single point on a slab, with a search for lower electronic states, 2 runs (80 to 82 atoms): 28 to 74 s each on 16 vCPUs (AMD EPYC, Intel Xeon).", "rev-vdW-DF2 force constants of an adsorbate by finite differences in the DFT code (82 atoms): 140 s on 16 vCPUs (AMD EPYC)."]}